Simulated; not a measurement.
{"formula": "Cu6GeWS8", "space_group": "P6_3mc", "property": "spin–orbit splittings at the band edges", "method": {"name": "r²SCAN with spin–orbit coupling", "program": "dft", "known_error": "In our tests on 11 semiconductors with no atom heavier than tellurium, r²SCAN's split-off energies were typically 5% under the measured ones (in Carrier and Wei, arXiv:cond-mat/0403409), while its gaps are usually too narrow, and its spin splittings have had only one test against measurement (Sakano et al., arXiv:1205.3005)."}, "notes": ["The bands, and so the gap, were made self-consistent with spin–orbit coupling, with no atom moved.", "The remaining notes are on the crystal's structure and ground state.", "r²SCAN puts Cu's and Ag's filled d levels too high, so such a compound's gap is typically 0.6 to 1.1 eV too narrow, and can close."], "caution": "Some of these results are doubtful; see the notes after them.", "values": {"r²SCAN_gap_without_the_coupling_eV": 1.19, "r²SCAN_gap_with_the_coupling_eV": 1.15, "valence_top_at": "Γ", "conduction_bottom_at": "Γ", "valence_spin_splitting_meV": 0, "valence_spin_splitting_coefficient_α_eV_Å": 0.06, "conduction_spin_splitting_meV": 0, "conduction_spin_splitting_coefficient_α_eV_Å": "under 0.05"}, "structure": {"cell": {"a": 7.516, "c": 12.354}, "sites": [["Cu", "6c", 0.1615, 0.8385, 0], ["Cu", "6c", 0.4968, 0.5032, 0.2487], ["Ge", "2a", 0, 0, 0.2471], ["W", "2b", "1/3", "2/3", 0.8762], ["S", "2a", 0, 0, 0.429], ["S", "2b", "1/3", "2/3", 0.6938], ["S", "6c", 0.164, 0.836, 0.1851], ["S", "6c", 0.4969, 0.5031, 0.9363]], "relaxed_in": "r²SCAN", "starting_structure": "a measured one from the Crystallography Open Database"}, "ground_state": {"method": "r²SCAN", "program": "dft", "energy_above_hull_meV_per_atom": 0, "magnetic_order": "none"}, "notes_on_the_results": {"notes": ["r²SCAN's gap with the coupling, 1.15 eV, is well under HSE06's with spin–orbit coupling, 2.04, which can make the spin splittings many times too large.", "Without the coupling, the valence edge at Γ has three levels within 12 meV. With it, the second pair of levels there lies 50 meV lower than the first, and the third 61 meV lower. The closest fit to one threefold level has a split-off energy of 55 meV, with the reverse of the coupling's sign in p orbitals. That doesn't count as a value, since without the coupling another level lies only 111 meV beyond them, and may be among those pairs.", "Without the coupling, the conduction edge isn't a threefold level that lies clear of the other bands, so it gets no split-off energy.", "Spins at the valence edge: the band's two branches lie within 1 meV of each other. Near Γ they part by 2αk, with a linear coefficient α of 0.06 eV Å across [0 0 1] and next to nothing along it. The spins circle round the point at right angles to k, in Rashba's pattern. Their component along any one axis makes up at most 50% of their squared length, with each direction of k weighted by its splitting squared. Rashba's pattern makes up 100% of the spins' squared length, with the same weights.", "Spins at the conduction edge: the band's two branches lie within 1 meV of each other. Near Γ they have no splitting that is linear in k, or one with a coefficient under 0.05 eV Å."]}, "run_times": {"this_property": ["r²SCAN+SOC single point with band energies (32 atoms, 18 k-points, with a search for the band edges over many further k-points): 2.8 min on 16 vCPUs (AMD EPYC)."]}}